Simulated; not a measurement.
{"material": "Rh₂Sn on O-terminated diamond(111)", "family": "contacts to diamond", "design": {"semiconductor": "diamond", "face": "(111)", "contact": "Rh2Sn", "termination": "O"}, "name": "Rh₂Sn on O-terminated diamond(111)", "semiconductor": "diamond", "semiconductor_face": "(111)", "contact": "Rh2Sn", "contact_structure": "relaxed from COD 1522864", "contact_space_group": "Pnma", "spin": "none, so any magnetic order is left out", "terminating_element": "O", "segregated_element": null, "method": "Periodic cells of alternating semiconductor and contact, each with two interfaces and its own orientation of the contact, which takes the strain. The learned potential PET-MAD chose each cell's endings and arrangement. Our DFT code then relaxed all but the semiconductor's middle in r²SCAN (PAW, 480 eV). A barrier joins r²SCAN's Fermi level to the bulk's HSE06 band edges through the electrostatic potential in that middle, with spin–orbit coupling in the valence edge. It and the interface energy are means of the cell's two interfaces. The interface energy is against the bulk semiconductor and the strained contact, whose strain energy is the learned potential's, at the chemical potentials given, which are in the middle of any range that is left free, and against the pure element for any added atoms. That with no reservoir has each cell at the potentials that favour it least, of those that the two crystals allow. A relaxation has settled once its forces are under 0.12 eV/Å and the next step promises under 0.03 eV, or once they are under 0.35 eV/Å and two steps have gained under 0.03 eV.", "check_against_measurements": {"summary": "This method failed its comparison with measurements on such contacts. Against published hole barriers of 38 contacts on bare or terminated diamond, it was 0.62 eV off (root mean square), and 0.31 eV too high on average. The difference between two contacts or terminations was 0.66 eV off, which ties with the 0.67 eV of predicting none. Compounds and interface energies are unchecked. That comparison came before terminated faces were made to keep their order, and a rerun of most of those cases was no better. The calculated gap is 5.30 eV, against a measured 5.47 (as quoted by Baumann and Nemanich, Journal of Applied Physics 83, 2072, 1998). So these values are this method's, and aren't known to be a real contact's.", "properties": {}}, "notes": ["the interface energy includes the added atoms' binding, against their own gas or crystal, so it can be negative", "every interface is clean and at 0 K; the search lets the outer 3 to 4 Å of each crystal mix, which for a reactive metal can take up most or all of the contact, as that may be only 11 Å thick", "the search is short and can miss the lowest arrangement, and the barriers have no image lowering or band bending", "the k-mesh is shifted to leave out the zone's centre, so states at a band's very edge aren't sampled; a negative barrier means that the Fermi level lies in the band, and its size is rough", "VASP supplied the band edges' small steps from the k-mesh to the true extrema, and the spin–orbit shift", "each face has one terminating atom for each of its outer atoms, and the search favoured arrangements that keep that layer on it under the contact"], "electron_barrier_eV": 4.1, "hole_barrier_eV": 1.19, "hse06_band_gap_eV": 5.3, "interface_energy_J_per_m2": -0.88, "interface_energy_with_no_reservoir_J_per_m2": -0.68, "values_are": "means over the cells", "cells_without_a_result": 0, "barrier_standard_error_eV": 0.37, "barrier_standard_error_is": "from the 0.52 eV by which such a contact's cells usually scatter", "chemical_potentials_against_the_elements_eV": {"C": 0.0, "Rh": -0.31, "Sn": -0.62}, "cells": [{"contact_face": "(100)", "contact_strains_percent": [3.2, -6.2], "area_angstrom2": 32.9, "formula": "C120O12Rh16Sn10", "electron_barrier_eV": 4.12, "hole_barrier_eV": 1.18, "interface_energy_J_per_m2": -0.91, "k_mesh": [6, 4, 1], "largest_force_eV_per_angstrom": 0.347, "relaxation_settled": true, "thickest_mixed_layer_angstrom": 0.0, "contact_atoms": 26, "contact_atoms_over_3.6_angstrom_from_the_semiconductors": 20, "structure_from_the_learned_potential": {"lattice_angstrom": [[0.0, 4.361, 0.0], [-7.553, 0.0, 0.0], [1.25, 0.726, 35.85]], "species": ["Sn", "Rh", "Rh", "Rh", "Rh", "Sn", "Sn", "O", "O", "O", "O", "O", "O", "C", "C", "C", "C", "C", "C", "C", "C", "C", "C", "C", "C", "C", "C", "C", "C", "C", "C", "C", "C", "C", "C", "C", "C", "C", "C", "C", "C", "C", "C", "C", "C", "C", "C", "C", "C", "C", "C", "C", "C", "C", "C", "C", "C", "C", "C", "C", "C", "C", "C", "C", "C", "C", "C", "C", "C", "C", "C", "C", "C", "C", "C", "C", "C", "C", "C", "C", "C", "C", "C", "C", "C", "C", "C", "C", "C", "C", "C", "C", "C", "C", "C", "C", "C", "C", "C", "C", "C", "C", "C", "C", "C", "C", "C", "C", "C", "C", "C", "C", "C", "C", "C", "C", "C", "C", "C", "C", "C", "C", "C", "C", "C", "C", "C", "C", "C", "C", "C", "C", "C", "O", "O", "O", "O", "O", "O", "Sn", "Sn", "Rh", "Rh", "Rh", "Rh", "Sn", "Sn", "Rh", "Rh", "Rh", "Rh", "Sn", "Sn", "Rh", "Rh", "Rh", "Rh", "Sn"], "cartesian_positions_angstrom": [[-1.24, 0.754, -15.796], [-3.796, 0.731, -16.002], [-6.37, 0.73, -14.798], [-2.513, 2.918, -14.791], [-5.109, 2.94, -13.337], [-0.294, 3.028, -13.283], [-3.449, 0.756, -13.31], [-6.366, 2.165, -11.946], [-5.011, 0.093, -11.944], [-7.516, 0.076, -11.91], [-3.739, 2.227, -11.908], [-1.334, 2.07, -11.891], [-2.404, 4.268, -11.886], [0.006, 4.367, -10.552], [-6.297, 2.193, -10.552], [-5.021, 0.01, -10.551], [-1.262, 2.169, -10.534], [-3.783, 2.189, -10.523], [-2.5, 4.359, -10.528], [-5.039, 2.918, -10.03], [-6.286, 0.733, -10.027], [-3.768, 0.732, -10.02], [0.0, 2.912, -10.023], [-2.518, 2.908, -9.993], [-1.252, 0.726, -9.99], [-6.288, 0.734, -8.486], [-5.036, 2.915, -8.479], [-3.769, 0.73, -8.476], [-0.0, 2.912, -8.483], [-2.517, 2.909, -8.467], [-1.253, 0.728, -8.468], [-5.031, 1.46, -7.964], [-6.294, 3.64, -7.967], [-3.777, 3.639, -7.958], [-7.546, 1.459, -7.957], [-2.515, 1.457, -7.951], [-1.256, 3.636, -7.953], [-5.034, 1.455, -6.42], [-6.29, 3.639, -6.421], [-3.781, 3.635, -6.418], [0.003, 1.455, -6.417], [-2.517, 1.456, -6.417], [-1.255, 3.638, -6.416], [-6.294, 2.184, -5.904], [-3.774, 2.183, -5.907], [-7.548, 0.002, -5.903], [-2.52, 4.362, -5.905], [-5.033, 0.003, -5.904], [-1.257, 2.183, -5.904], [-3.775, 2.181, -4.366], [-6.295, 2.183, -4.362], [-7.552, -0.001, -4.363], [-5.037, 0.003, -4.367], [-2.517, -0.001, -4.365], [-1.258, 2.18, -4.364], [-3.776, 0.726, -3.852], [-5.034, 2.91, -3.853], [-1.258, 0.727, -3.852], [-2.515, 2.908, -3.852], [-6.293, 0.729, -3.852], [-7.554, 2.908, -3.85], [-3.777, 0.727, -2.313], [-5.036, 2.907, -2.313], [-1.259, 0.727, -2.313], [-2.518, 2.907, -2.313], [-6.294, 0.727, -2.313], [-7.553, 2.907, -2.313], [-2.518, 1.454, -1.799], [-3.777, 3.634, -1.799], [0.0, 1.454, -1.799], [-1.259, 3.634, -1.799], [-5.036, 1.454, -1.799], [-6.294, 3.634, -1.799], [-2.518, 1.454, -0.257], [-3.777, 3.634, -0.257], [0.0, 1.454, -0.257], [-1.259, 3.634, -0.257], [-5.036, 1.454, -0.257], [-6.294, 3.634, -0.257], [-1.259, 2.18, 0.257], [-2.518, 4.361, 0.257], [-6.294, 2.18, 0.257], [0.0, 4.361, 0.257], [-3.777, 2.18, 0.257], [-5.036, 4.361, 0.257], [-1.259, 2.18, 1.799], [-2.518, 4.361, 1.799], [-6.294, 2.18, 1.799], [0.0, 4.361, 1.799], [-3.777, 2.18, 1.799], [-5.036, 4.361, 1.799], [0.0, 2.907, 2.313], [-1.259, 0.727, 2.313], [-5.036, 2.907, 2.313], [-6.294, 0.727, 2.313], [-2.518, 2.907, 2.313], [-3.777, 0.727, 2.313], [0.002, 2.903, 3.853], [-1.26, 0.721, 3.85], [-5.039, 2.9, 3.854], [-6.294, 0.722, 3.854], [-2.519, 2.907, 3.852], [-3.777, 0.722, 3.85], [-6.294, 3.63, 4.365], [-5.033, 1.447, 4.37], [-3.781, 3.63, 4.364], [-1.258, 3.628, 4.365], [-7.556, 1.449, 4.371], [-2.518, 1.452, 4.365], [-5.036, 1.448, 5.908], [-6.296, 3.627, 5.903], [-3.778, 3.628, 5.903], [-1.259, 3.635, 5.906], [-7.555, 1.452, 5.912], [-2.515, 1.451, 5.906], [-5.039, -0.007, 6.419], [-6.294, 2.175, 6.422], [-3.774, 2.174, 6.425], [-0.001, 4.358, 6.425], [-2.519, -0.002, 6.427], [-1.258, 2.182, 6.427], [-5.038, -0.005, 7.949], [-3.778, 2.176, 7.954], [-6.293, 2.174, 7.956], [-2.521, -0.003, 7.958], [-0.004, -0.0, 7.965], [-1.25, 2.181, 7.968], [-6.303, 0.723, 8.464], [-5.027, 2.898, 8.482], [-3.785, 0.718, 8.486], [-7.539, 2.903, 8.491], [-1.265, 0.735, 8.49], [-2.518, 2.903, 8.496], [-4.932, 2.82, 9.843], [-6.256, 0.768, 9.855], [-3.864, 0.624, 9.844], [-2.493, 2.976, 9.855], [0.007, 2.992, 9.885], [-1.347, 0.698, 9.883], [-5.992, 3.652, 11.274], [-2.822, 1.578, 11.238], [-0.084, 1.471, 11.258], [-5.038, 1.461, 12.766], [-1.336, 3.623, 12.773], [-6.316, 3.634, 13.992], [-3.761, 3.654, 13.757], [-0.128, 1.452, 14.006], [-2.64, 1.469, 14.488], [-5.252, 1.454, 15.511], [-1.112, 3.636, 15.592], [-3.721, 3.637, 16.453], [-6.273, 3.635, 16.721], [-2.497, 1.456, 17.108], [0.055, 1.454, 17.366], [-4.89, 1.463, 18.233], [-1.475, 3.635, 18.315], [-6.42, 3.658, 19.348], [-3.906, 3.637, 19.782]]}, "structure_relaxed_in_r2scan": {"lattice_angstrom": [[0.0, 4.361, 0.0], [-7.553, 0.0, 0.0], [1.226, 0.749, 36.201]], "species": ["Sn", "Rh", "Rh", "Rh", "Rh", "Sn", "Sn", "O", "O", "O", "O", "O", "O", "C", "C", "C", "C", "C", "C", "C", "C", "C", "C", "C", "C", "C", "C", "C", "C", "C", "C", "C", "C", "C", "C", "C", "C", "C", "C", "C", "C", "C", "C", "C", "C", "C", "C", "C", "C", "C", "C", "C", "C", "C", "C", "C", "C", "C", "C", "C", "C", "C", "C", "C", "C", "C", "C", "C", "C", "C", "C", "C", "C", "C", "C", "C", "C", "C", "C", "C", "C", "C", "C", "C", "C", "C", "C", "C", "C", "C", "C", "C", "C", "C", "C", "C", "C", "C", "C", "C", "C", "C", "C", "C", "C", "C", "C", "C", "C", "C", "C", "C", "C", "C", "C", "C", "C", "C", "C", "C", "C", "C", "C", "C", "C", "C", "C", "C", "C", "C", "C", "C", "C", "O", "O", "O", "O", "O", "O", "Sn", "Sn", "Rh", "Rh", "Rh", "Rh", "Sn", "Sn", "Rh", "Rh", "Rh", "Rh", "Sn", "Sn", "Rh", "Rh", "Rh", "Rh", "Sn"], "cartesian_positions_angstrom": [[-1.192, 0.698, -15.899], [-3.766, 0.648, -16.153], [-6.326, 0.518, -14.942], [-2.473, 2.863, -14.933], [-5.052, 2.905, -13.292], [-0.339, 3.11, -13.307], [-3.448, 0.719, -13.42], [-6.367, 2.172, -11.958], [-5.032, 0.089, -11.951], [-7.505, 0.095, -11.9], [-3.72, 2.196, -11.916], [-1.315, 2.092, -11.889], [-2.423, 4.269, -11.904], [0.007, 4.385, -10.554], [-6.301, 2.199, -10.575], [-5.03, 0.005, -10.571], [-1.254, 2.187, -10.544], [-3.781, 2.188, -10.543], [-2.506, 4.373, -10.551], [-5.04, 2.912, -10.039], [-6.286, 0.736, -10.025], [-3.779, 0.726, -10.027], [0.005, 2.918, -10.017], [-2.518, 2.91, -10.002], [-1.257, 0.727, -9.991], [-6.287, 0.728, -8.488], [-5.03, 2.91, -8.494], [-3.78, 0.727, -8.487], [-0.0, 2.912, -8.482], [-2.523, 2.902, -8.473], [-1.258, 0.729, -8.469], [-5.036, 1.458, -7.969], [-6.287, 3.631, -7.97], [-3.776, 3.637, -7.961], [-7.546, 1.455, -7.967], [-2.523, 1.447, -7.957], [-1.262, 3.632, -7.963], [-5.037, 1.455, -6.424], [-6.294, 3.635, -6.425], [-3.782, 3.63, -6.419], [0.004, 1.451, -6.427], [-2.515, 1.456, -6.421], [-1.26, 3.633, -6.426], [-6.296, 2.182, -5.907], [-3.775, 2.177, -5.909], [-7.555, -0.002, -5.907], [-2.52, 4.36, -5.912], [-5.037, 0.001, -5.911], [-1.253, 2.18, -5.908], [-3.775, 2.185, -4.368], [-6.295, 2.181, -4.365], [-7.554, 0.003, -4.365], [-5.033, -0.0, -4.368], [-2.52, 0.0, -4.369], [-1.257, 2.182, -4.367], [-3.776, 0.731, -3.855], [-5.036, 2.907, -3.855], [-1.262, 0.728, -3.853], [-2.516, 2.909, -3.854], [-6.291, 0.727, -3.854], [-7.552, 2.91, -3.853], [-3.777, 0.727, -2.313], [-5.036, 2.907, -2.313], [-1.259, 0.727, -2.313], [-2.518, 2.907, -2.313], [-6.294, 0.727, -2.313], [-7.553, 2.907, -2.313], [-2.518, 1.454, -1.799], [-3.777, 3.634, -1.799], [0.0, 1.454, -1.799], [-1.259, 3.634, -1.799], [-5.036, 1.454, -1.799], [-6.294, 3.634, -1.799], [-2.518, 1.454, -0.257], [-3.777, 3.634, -0.257], [0.0, 1.454, -0.257], [-1.259, 3.634, -0.257], [-5.036, 1.454, -0.257], [-6.294, 3.634, -0.257], [-1.259, 2.18, 0.257], [-2.518, 4.361, 0.257], [-6.294, 2.18, 0.257], [0.0, 4.361, 0.257], [-3.777, 2.18, 0.257], [-5.036, 4.361, 0.257], [-1.259, 2.18, 1.799], [-2.518, 4.361, 1.799], [-6.294, 2.18, 1.799], [0.0, 4.361, 1.799], [-3.777, 2.18, 1.799], [-5.036, 4.361, 1.799], [0.0, 2.907, 2.313], [-1.259, 0.727, 2.313], [-5.036, 2.907, 2.313], [-6.294, 0.727, 2.313], [-2.518, 2.907, 2.313], [-3.777, 0.727, 2.313], [-0.005, 2.912, 3.855], [-1.261, 0.73, 3.855], [-5.035, 2.916, 3.854], [-6.297, 0.73, 3.853], [-2.517, 2.911, 3.856], [-3.775, 0.731, 3.853], [-6.299, 3.637, 4.367], [-5.037, 1.459, 4.363], [-3.776, 3.639, 4.37], [-1.26, 3.639, 4.37], [-7.554, 1.457, 4.368], [-2.517, 1.458, 4.368], [-5.038, 1.456, 5.906], [-6.297, 3.633, 5.911], [-3.781, 3.639, 5.913], [-1.256, 3.636, 5.91], [-7.548, 1.452, 5.912], [-2.515, 1.46, 5.908], [-5.045, 0.002, 6.43], [-6.295, 2.182, 6.429], [-3.779, 2.18, 6.426], [-0.003, 4.361, 6.431], [-2.514, 0.003, 6.423], [-1.25, 2.181, 6.424], [-5.036, -0.009, 7.963], [-3.773, 2.176, 7.955], [-6.293, 2.178, 7.968], [-2.514, 0.002, 7.95], [-0.008, 0.0, 7.977], [-1.254, 2.185, 7.961], [-6.307, 0.721, 8.487], [-5.027, 2.892, 8.504], [-3.782, 0.708, 8.494], [-7.55, 2.894, 8.51], [-1.267, 0.739, 8.51], [-2.522, 2.91, 8.5], [-4.94, 2.815, 9.858], [-6.237, 0.736, 9.86], [-3.845, 0.622, 9.841], [-2.474, 3.003, 9.843], [0.004, 2.992, 9.886], [-1.354, 0.706, 9.889], [-5.973, 3.623, 11.367], [-2.888, 1.668, 11.25], [-0.036, 1.447, 11.223], [-5.015, 1.426, 12.88], [-1.307, 3.436, 12.869], [-6.305, 3.575, 14.09], [-3.725, 3.623, 13.834], [-0.158, 1.373, 14.126], [-2.669, 1.43, 14.717], [-5.304, 1.417, 15.63], [-1.073, 3.603, 15.73], [-3.676, 3.61, 16.519], [-6.246, 3.605, 16.834], [-2.475, 1.423, 17.311], [0.097, 1.432, 17.616], [-4.857, 1.426, 18.407], [-1.532, 3.598, 18.51], [-6.455, 3.615, 19.426], [-3.945, 3.556, 20.022]]}}, {"contact_face": "(101)", "contact_strains_percent": [3.2, 3.0], "area_angstrom2": 43.9, "formula": "C144O16Rh22Sn12", "electron_barrier_eV": 4.09, "hole_barrier_eV": 1.21, "interface_energy_J_per_m2": -0.85, "k_mesh": [6, 4, 1], "largest_force_eV_per_angstrom": 0.18, "relaxation_settled": true, "thickest_mixed_layer_angstrom": 0.0, "contact_atoms": 34, "contact_atoms_over_3.6_angstrom_from_the_semiconductors": 24, "structure_from_the_learned_potential": {"lattice_angstrom": [[0.0, 4.361, 0.0], [-10.071, 0.0, 0.0], [2.775, 0.028, 33.204]], "species": ["Rh", "Sn", "Rh", "Rh", "Rh", "Sn", "Rh", "Rh", "Sn", "Sn", "Rh", "O", "O", "O", "O", "O", "O", "O", "O", "C", "C", "C", "C", "C", "C", "C", "C", "C", "C", "C", "C", "C", "C", "C", "C", "C", "C", "C", "C", "C", "C", "C", "C", "C", "C", "C", "C", "C", "C", "C", "C", "C", "C", "C", "C", "C", "C", "C", "C", "C", "C", "C", "C", "C", "C", "C", "C", "C", "C", "C", "C", "C", "C", "C", "C", "C", "C", "C", "C", "C", "C", "C", "C", "C", "C", "C", "C", "C", "C", "C", "C", "C", "C", "C", "C", "C", "C", "C", "C", "C", "C", "C", "C", "C", "C", "C", "C", "C", "C", "C", "C", "C", "C", "C", "C", "C", "C", "C", "C", "C", "C", "C", "C", "C", "C", "C", "C", "C", "C", "C", "C", "C", "C", "C", "C", "C", "C", "C", "C", "C", "C", "C", "C", "C", "C", "C", "C", "C", "C", "C", "C", "C", "C", "C", "C", "C", "C", "C", "C", "C", "C", "C", "C", "O", "O", "O", "O", "O", "O", "O", "O", "Sn", "Rh", "Sn", "Rh", "Rh", "Sn", "Rh", "Rh", "Rh", "Sn", "Rh", "Rh", "Sn", "Rh", "Rh", "Rh", "Sn", "Sn", "Rh", "Rh", "Rh", "Sn", "Rh"], "cartesian_positions_angstrom": [[-5.106, 1.862, -13.661], [-10.021, 3.956, -13.586], [-3.421, 4.003, -13.198], [-1.658, 1.787, -13.158], [-8.077, 1.79, -13.25], [-6.234, 4.062, -13.061], [-8.226, 3.949, -11.509], [-1.581, 3.935, -11.378], [-3.676, 1.918, -11.337], [-9.909, 1.714, -11.265], [-6.399, 1.968, -11.176], [-2.525, 2.874, -9.887], [-5.027, 2.879, -9.91], [-3.783, 0.6, -9.862], [-1.258, 0.873, -9.878], [-7.616, 2.833, -9.864], [-8.771, 0.78, -9.853], [-6.252, 0.564, -9.848], [-10.079, 3.066, -9.824], [-3.779, 0.714, -8.503], [-2.514, 2.915, -8.495], [-5.044, 2.882, -8.51], [-1.26, 0.742, -8.491], [-6.287, 0.716, -8.487], [-8.798, 0.733, -8.473], [-7.553, 2.895, -8.479], [-0.005, 2.93, -8.46], [-3.782, 3.622, -7.975], [-10.068, 1.461, -7.965], [-1.262, 3.647, -7.962], [-6.295, 3.623, -7.969], [-5.036, 1.448, -7.966], [-2.52, 1.458, -7.964], [-7.542, 1.45, -7.948], [-8.807, 3.638, -7.954], [-3.773, 3.63, -6.432], [-2.524, 1.454, -6.425], [0.005, 1.468, -6.425], [-1.262, 3.636, -6.424], [-5.034, 1.449, -6.427], [-6.29, 3.633, -6.423], [-8.812, 3.639, -6.418], [-7.544, 1.452, -6.418], [-3.779, 2.182, -5.909], [-5.028, 4.356, -5.909], [-1.262, 2.18, -5.905], [-0.003, 0.013, -5.911], [-2.515, 4.359, -5.908], [-8.802, 2.184, -5.905], [-7.553, 4.359, -5.907], [-6.29, 2.18, -5.904], [-3.778, 2.182, -4.369], [-5.029, 0.001, -4.367], [-1.258, 2.176, -4.365], [-0.002, 0.002, -4.37], [-2.521, 4.359, -4.368], [-7.55, 0.002, -4.37], [-8.81, 2.179, -4.368], [-6.291, 2.177, -4.364], [-3.773, 0.731, -3.852], [-5.036, 2.909, -3.854], [-1.261, 0.723, -3.852], [-2.516, 2.904, -3.855], [-8.812, 0.725, -3.855], [0.002, 2.906, -3.855], [-6.291, 0.723, -3.854], [-7.551, 2.91, -3.856], [-3.777, 0.727, -2.313], [-5.036, 2.907, -2.313], [-1.259, 0.727, -2.313], [-2.518, 2.907, -2.313], [-8.812, 0.727, -2.313], [0.0, 2.907, -2.313], [-6.294, 0.727, -2.313], [-7.553, 2.907, -2.313], [-2.518, 1.454, -1.799], [-3.777, 3.634, -1.799], [0.0, 1.454, -1.799], [-1.259, 3.634, -1.799], [-7.553, 1.454, -1.799], [-8.812, 3.634, -1.799], [-5.036, 1.454, -1.799], [-6.294, 3.634, -1.799], [-2.518, 1.454, -0.257], [-3.777, 3.634, -0.257], [0.0, 1.454, -0.257], [-1.259, 3.634, -0.257], [-7.553, 1.454, -0.257], [-8.812, 3.634, -0.257], [-5.036, 1.454, -0.257], [-6.294, 3.634, -0.257], [-1.259, 2.18, 0.257], [-2.518, 4.361, 0.257], [-8.812, 2.18, 0.257], [0.0, 4.361, 0.257], [-6.294, 2.18, 0.257], [-7.553, 4.361, 0.257], [-3.777, 2.18, 0.257], [-5.036, 4.361, 0.257], [-1.259, 2.18, 1.799], [-2.518, 4.361, 1.799], [-8.812, 2.18, 1.799], [0.0, 4.361, 1.799], [-6.294, 2.18, 1.799], [-7.553, 4.361, 1.799], [-3.777, 2.18, 1.799], [-5.036, 4.361, 1.799], [0.0, 2.907, 2.313], [-1.259, 0.727, 2.313], [-7.553, 2.907, 2.313], [-8.812, 0.727, 2.313], [-5.036, 2.907, 2.313], [-6.294, 0.727, 2.313], [-2.518, 2.907, 2.313], [-3.777, 0.727, 2.313], [0.004, 2.908, 3.857], [-1.26, 0.732, 3.852], [-7.552, 2.902, 3.856], [-8.816, 0.718, 3.856], [-5.035, 2.909, 3.851], [-6.299, 0.728, 3.856], [-2.519, 2.913, 3.853], [-3.772, 0.729, 3.854], [-5.036, 1.456, 4.357], [-3.778, 3.638, 4.364], [-6.296, 3.633, 4.365], [-2.514, 1.461, 4.367], [-7.562, 1.448, 4.371], [-8.807, 3.628, 4.378], [-1.254, 3.637, 4.361], [0.0, 1.452, 4.371], [-3.778, 3.644, 5.894], [-5.036, 1.457, 5.892], [-6.301, 3.629, 5.904], [-2.519, 1.465, 5.901], [-7.554, 1.445, 5.913], [-8.814, 3.63, 5.922], [-1.256, 3.643, 5.903], [-0.001, 1.453, 5.916], [-5.042, 0.004, 6.403], [-3.78, 2.194, 6.406], [-2.515, 4.369, 6.407], [-6.296, 2.174, 6.419], [-7.556, -0.007, 6.436], [-8.81, 2.17, 6.434], [-1.262, 2.188, 6.424], [-10.069, 4.361, 6.441], [-3.791, 2.203, 7.932], [-5.029, 0.011, 7.931], [-2.522, 0.011, 7.939], [-8.814, 2.166, 7.972], [-6.295, 2.175, 7.96], [-7.548, 4.355, 7.99], [-1.266, 2.186, 7.972], [-10.076, 4.356, 7.993], [-3.772, 0.757, 8.439], [-5.049, 2.92, 8.467], [-2.528, 2.921, 8.47], [-6.283, 0.721, 8.486], [-7.558, 2.9, 8.494], [-1.27, 0.734, 8.498], [-10.07, 2.897, 8.512], [-8.808, 0.702, 8.519], [-3.772, 0.914, 9.797], [-5.085, 2.997, 9.848], [-2.511, 3.063, 9.855], [-7.607, 2.766, 9.86], [-6.234, 0.682, 9.877], [-10.056, 2.781, 9.872], [-1.252, 0.695, 9.893], [-8.805, 0.695, 9.925], [-3.902, 3.924, 11.242], [-7.419, 4.162, 11.19], [-0.086, 4.112, 11.345], [-2.149, 1.789, 11.383], [-5.592, 1.798, 11.497], [-7.556, 1.902, 13.09], [-5.714, 4.0, 13.25], [-2.102, 3.999, 13.167], [-0.315, 1.849, 13.21], [-3.798, 1.807, 13.585], [-8.707, 4.065, 13.664], [-5.859, 1.826, 15.196], [-0.562, 4.028, 15.368], [-3.949, 4.006, 15.41], [-1.977, 1.849, 15.527], [-8.877, 1.852, 15.622], [-7.04, 4.011, 15.972], [-3.99, 1.833, 17.243], [-2.153, 4.035, 17.59], [-9.063, 4.03, 17.677], [-7.084, 1.823, 17.813], [-0.407, 1.849, 17.836], [-5.17, 4.009, 18.031]]}, "structure_relaxed_in_r2scan": {"lattice_angstrom": [[0.0, 4.361, 0.0], [-10.071, 0.0, 0.0], [2.749, 0.03, 33.208]], "species": ["Rh", "Sn", "Rh", "Rh", "Rh", "Sn", "Rh", "Rh", "Sn", "Sn", "Rh", "O", "O", "O", "O", "O", "O", "O", "O", "C", "C", "C", "C", "C", "C", "C", "C", "C", "C", "C", "C", "C", "C", "C", "C", "C", "C", "C", "C", "C", "C", "C", "C", "C", "C", "C", "C", "C", "C", "C", "C", "C", "C", "C", "C", "C", "C", "C", "C", "C", "C", "C", "C", "C", "C", "C", "C", "C", "C", "C", "C", "C", "C", "C", "C", "C", "C", "C", "C", "C", "C", "C", "C", "C", "C", "C", "C", "C", "C", "C", "C", "C", "C", "C", "C", "C", "C", "C", "C", "C", "C", "C", "C", "C", "C", "C", "C", "C", "C", "C", "C", "C", "C", "C", "C", "C", "C", "C", "C", "C", "C", "C", "C", "C", "C", "C", "C", "C", "C", "C", "C", "C", "C", "C", "C", "C", "C", "C", "C", "C", "C", "C", "C", "C", "C", "C", "C", "C", "C", "C", "C", "C", "C", "C", "C", "C", "C", "C", "C", "C", "C", "C", "C", "O", "O", "O", "O", "O", "O", "O", "O", "Sn", "Rh", "Sn", "Rh", "Rh", "Sn", "Rh", "Rh", "Rh", "Sn", "Rh", "Rh", "Sn", "Rh", "Rh", "Rh", "Sn", "Sn", "Rh", "Rh", "Rh", "Sn", "Rh"], "cartesian_positions_angstrom": [[-5.063, 1.86, -13.641], [-9.978, 3.966, -13.602], [-3.377, 4.014, -13.166], [-1.608, 1.798, -13.198], [-8.056, 1.816, -13.287], [-6.258, 4.066, -13.111], [-8.152, 3.982, -11.422], [-1.501, 3.946, -11.336], [-3.603, 1.888, -11.37], [-9.863, 1.74, -11.328], [-6.357, 2.0, -11.133], [-2.516, 2.886, -9.891], [-5.01, 2.895, -9.911], [-3.773, 0.608, -9.862], [-1.252, 0.886, -9.875], [-7.611, 2.82, -9.859], [-8.79, 0.793, -9.856], [-6.261, 0.563, -9.846], [-10.064, 3.066, -9.847], [-3.778, 0.718, -8.51], [-2.52, 2.904, -8.508], [-5.041, 2.885, -8.519], [-1.259, 0.734, -8.496], [-6.282, 0.722, -8.494], [-8.806, 0.73, -8.48], [-7.549, 2.9, -8.481], [-0.005, 2.923, -8.479], [-3.776, 3.628, -7.977], [-10.071, 1.46, -7.967], [-1.266, 3.636, -7.97], [-6.291, 3.624, -7.969], [-5.032, 1.45, -7.964], [-2.52, 1.45, -7.97], [-7.548, 1.449, -7.953], [-8.812, 3.638, -7.96], [-3.778, 3.628, -6.434], [-2.518, 1.455, -6.43], [-0.002, 1.457, -6.425], [-1.267, 3.641, -6.429], [-5.035, 1.451, -6.426], [-6.291, 3.632, -6.427], [-8.807, 3.635, -6.423], [-7.548, 1.452, -6.42], [-3.777, 2.178, -5.913], [-5.032, 4.357, -5.914], [-1.262, 2.185, -5.91], [-0.002, 0.001, -5.912], [-2.522, 4.363, -5.912], [-8.81, 2.18, -5.908], [-7.551, 4.36, -5.906], [-6.292, 2.18, -5.907], [-3.778, 2.179, -4.371], [-5.034, -0.003, -4.372], [-1.259, 2.183, -4.367], [-0.0, -0.0, -4.37], [-2.52, 4.361, -4.369], [-7.552, 0.002, -4.366], [-8.81, 2.179, -4.368], [-6.294, 2.178, -4.368], [-3.778, 0.726, -3.855], [-5.036, 2.905, -3.854], [-1.259, 0.727, -3.856], [-2.52, 2.906, -3.856], [-8.814, 0.726, -3.853], [0.002, 2.907, -3.854], [-6.291, 0.725, -3.853], [-7.552, 2.909, -3.854], [-3.777, 0.727, -2.313], [-5.036, 2.907, -2.313], [-1.259, 0.727, -2.313], [-2.518, 2.907, -2.313], [-8.812, 0.727, -2.313], [0.0, 2.907, -2.313], [-6.294, 0.727, -2.313], [-7.553, 2.907, -2.313], [-2.518, 1.454, -1.799], [-3.777, 3.634, -1.799], [0.0, 1.454, -1.799], [-1.259, 3.634, -1.799], [-7.553, 1.454, -1.799], [-8.812, 3.634, -1.799], [-5.036, 1.454, -1.799], [-6.294, 3.634, -1.799], [-2.518, 1.454, -0.257], [-3.777, 3.634, -0.257], [0.0, 1.454, -0.257], [-1.259, 3.634, -0.257], [-7.553, 1.454, -0.257], [-8.812, 3.634, -0.257], [-5.036, 1.454, -0.257], [-6.294, 3.634, -0.257], [-1.259, 2.18, 0.257], [-2.518, 4.361, 0.257], [-8.812, 2.18, 0.257], [0.0, 4.361, 0.257], [-6.294, 2.18, 0.257], [-7.553, 4.361, 0.257], [-3.777, 2.18, 0.257], [-5.036, 4.361, 0.257], [-1.259, 2.18, 1.799], [-2.518, 4.361, 1.799], [-8.812, 2.18, 1.799], [0.0, 4.361, 1.799], [-6.294, 2.18, 1.799], [-7.553, 4.361, 1.799], [-3.777, 2.18, 1.799], [-5.036, 4.361, 1.799], [0.0, 2.907, 2.313], [-1.259, 0.727, 2.313], [-7.553, 2.907, 2.313], [-8.812, 0.727, 2.313], [-5.036, 2.907, 2.313], [-6.294, 0.727, 2.313], [-2.518, 2.907, 2.313], [-3.777, 0.727, 2.313], [0.002, 2.909, 3.858], [-1.259, 0.728, 3.854], [-7.55, 2.911, 3.856], [-8.812, 0.725, 3.858], [-5.035, 2.908, 3.852], [-6.297, 0.728, 3.854], [-2.518, 2.907, 3.853], [-3.775, 0.728, 3.85], [-5.036, 1.454, 4.362], [-3.776, 3.637, 4.365], [-6.293, 3.636, 4.371], [-2.517, 1.454, 4.368], [-7.555, 1.456, 4.368], [-8.81, 3.633, 4.375], [-1.258, 3.634, 4.367], [-0.0, 1.454, 4.37], [-3.773, 3.636, 5.899], [-5.037, 1.458, 5.899], [-6.297, 3.634, 5.913], [-2.516, 1.455, 5.906], [-7.557, 1.451, 5.911], [-8.813, 3.633, 5.922], [-1.255, 3.632, 5.911], [0.002, 1.451, 5.916], [-5.034, 0.003, 6.409], [-3.776, 2.186, 6.411], [-2.512, 4.362, 6.418], [-6.298, 2.178, 6.423], [-7.556, -0.0, 6.438], [-8.812, 2.176, 6.436], [-1.258, 2.179, 6.429], [-10.071, 4.361, 6.44], [-3.777, 2.183, 7.938], [-5.032, 0.002, 7.94], [-2.51, 0.006, 7.953], [-8.818, 2.176, 7.977], [-6.294, 2.184, 7.964], [-7.552, 4.359, 7.986], [-1.264, 2.181, 7.973], [-10.07, 4.358, 7.99], [-3.769, 0.739, 8.452], [-5.034, 2.911, 8.47], [-2.523, 2.914, 8.483], [-6.282, 0.728, 8.486], [-7.56, 2.903, 8.513], [-1.26, 0.733, 8.513], [-10.076, 2.903, 8.52], [-8.809, 0.715, 8.531], [-3.783, 0.9, 9.814], [-5.057, 3.006, 9.844], [-2.536, 3.072, 9.858], [-7.588, 2.768, 9.872], [-6.245, 0.661, 9.867], [-10.07, 2.795, 9.874], [-1.262, 0.704, 9.896], [-8.825, 0.727, 9.926], [-3.947, 3.957, 11.306], [-7.477, 4.204, 11.157], [-0.145, 4.095, 11.376], [-2.209, 1.817, 11.348], [-5.666, 1.832, 11.406], [-7.546, 1.918, 13.118], [-5.741, 4.022, 13.276], [-2.135, 4.021, 13.196], [-0.352, 1.868, 13.189], [-3.828, 1.824, 13.591], [-8.739, 4.074, 13.662], [-5.857, 1.824, 15.23], [-0.579, 4.023, 15.386], [-3.956, 4.01, 15.432], [-1.982, 1.843, 15.508], [-8.925, 1.851, 15.595], [-7.097, 4.012, 15.961], [-3.959, 1.835, 17.251], [-2.134, 4.027, 17.622], [-9.08, 4.028, 17.703], [-7.102, 1.828, 17.774], [-0.416, 1.845, 17.826], [-5.197, 4.009, 17.974]]}}], "notes_on_the_results": {"notes": ["the search could add or remove atoms at the chemical potentials given, as if from a reservoir, and the interface energy includes what that gained; had the two crystals been their only source, with pure elements left over, the same cells would give −0.68 J/m², or less if those elements reacted in turn"]}, "run_times": ["structure search with the learned potential PET-MAD, 2 runs (158 to 194 atoms): 999 to 1,300 s each on 16 vCPUs (AMD EPYC).", "r²SCAN relaxation in our DFT code, 2 runs (158 to 194 atoms): 635 to 1,876 s each on 16 vCPUs (Intel Xeon).", "r²SCAN single point in our DFT code, 2 runs (158 to 194 atoms): 513 to 895 s each on 16 vCPUs (Intel Xeon)."]}